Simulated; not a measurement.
{"formula": "Pr6Fe13Bi", "space_group": "I4/mcm", "property": "Bader charges", "method": {"name": "r²SCAN, with Bader's analysis of the density", "program": "our DFT code", "known_error": "In our tests on ten compounds of lanthanides with 4f in the core, our DFT code's charge on the lanthanide was 0.03 to 0.08 e higher than VASP's, and no other element's differed by more."}, "notes": ["Sites are numbered by element in the order of the structure's list, and are given only where an element's atoms differ by 0.05 e or more.", "A Bader charge is not an oxidation state: in a salt it's usually smaller, and in an alloy it also counts how the atoms share the space.", "Our own script averages the atoms' charges, and gives any maximum of the density on a bond between two like atoms of a non-metal or metalloid to those atoms.", "Electrons between the atoms, as in an electride, count as an atom's unless the density has a maximum there.", "The values leave out spin–orbit coupling.", "The remaining notes are on the crystal's structure and ground state.", "Pr is calculated as trivalent, with its 4f electrons held in the core, so their moment and levels are left out. Its PAW file is pslibrary's, regenerated with an added f projector that was set by agreement with VASP.", "r²SCAN puts the magnetic metals Cr, Fe and Co too low in energy beside many of their compounds, so one that has been made can seem unstable, most of all where that element is among its competing phases.", "r²SCAN can give a metal moments that are too large, or that the real one lacks, and can choose the wrong order."], "values": {"mean_charges_e": {"Pr": 1.05, "Fe": -0.34, "Bi": -1.84}, "charges_of_unlike_sites_e": {"Pr1": 1.26, "Pr2": 0.94, "Fe1": -0.17, "Fe2": -0.18, "Fe3": -0.58, "Fe4": -0.31}, "mean_basin_volumes_Å3": {"Pr": 25.9, "Fe": 15.4, "Bi": 43.2}}, "structure": {"cell": {"a": 8.178, "c": 23.882}, "sites": [["Pr", "8f", 0, 0, 0.1042], ["Pr", "16l", 0.1616, 0.6616, 0.1855], ["Fe", "4d", 0, 0.5, 0], ["Fe", "16k", 0.0672, 0.2095, 0], ["Fe", "16l", 0.1119, 0.6119, 0.4086], ["Fe", "16l", 0.1781, 0.6781, 0.057], ["Bi", "4a", 0, 0, 0.25]], "relaxed_in": "r²SCAN", "starting_structure": "a calculated one from the Materials Project"}, "ground_state": {"method": "r²SCAN", "program": "our DFT code", "energy_above_hull_meV_per_atom": 28, "magnetic_order_without_4f_moments": "antiferromagnetic"}, "run_times": {"this_property": ["Our DFT code, r²SCAN single point with Bader charges (80 atoms, 64 k-points, spin-polarised): 26 min on 16 vCPUs (Intel Xeon)."]}}